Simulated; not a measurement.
{"formula": "CdIn4As4S", "space_group": "R3m", "property": "spin–orbit splittings at the band edges", "method": {"name": "r²SCAN with spin–orbit coupling", "program": "dft", "known_error": "In our tests on 11 semiconductors with no atom heavier than tellurium, r²SCAN's split-off energies were typically 5% under the measured ones (in Carrier and Wei, arXiv:cond-mat/0403409), while its gaps are usually too narrow, and its spin splittings have had only one test against measurement (Sakano et al., arXiv:1205.3005)."}, "notes": ["The bands, and so the gap, were made self-consistent with spin–orbit coupling, with no atom moved."], "caution": "Some of these results are doubtful; see the notes after them.", "structure": {"cell": {"a": 4.276, "c": 52.257}, "sites": [["Cd", "3a", 0, 0, 0], ["In", "3a", 0, 0, 0.1996], ["In", "3a", 0, 0, 0.3983], ["In", "3a", 0, 0, 0.6003], ["In", "3a", 0, 0, 0.7988], ["As", "3a", 0, 0, 0.1489], ["As", "3a", 0, 0, 0.5496], ["As", "3a", 0, 0, 0.748], ["As", "3a", 0, 0, 0.9504], ["S", "3a", 0, 0, 0.3504]], "relaxed_in": "r²SCAN+rVV10", "starting_structure": "a calculated one from the Materials Project"}, "values": {"r²SCAN_gap_without_the_coupling_eV": 0.19, "r²SCAN_gap_with_the_coupling_eV": 0.09, "valence_top_at": "Γ", "conduction_bottom_at": "Γ", "valence_spin_splitting_meV": 0, "valence_spin_splitting_coefficient_α_eV_Å": "under 0.05", "conduction_spin_splitting_meV": 2, "conduction_spin_splitting_coefficient_α_eV_Å": 0.72}, "ground_state": {"method": "r²SCAN+rVV10", "program": "dft", "energy_above_hull_meV_per_atom": 13, "magnetic_order": "none"}, "notes_on_the_results": {"notes": ["In so narrow a gap the coupling may have inverted the bands, which this calculation doesn't check.", "r²SCAN's gap with the coupling, 0.09 eV, is well under HSE06's with spin–orbit coupling, 0.35, which can make the spin splittings many times too large.", "Without the coupling, neither edge is a threefold level that lies clear of the other bands, so no split-off energy is given.", "Spins at the valence edge: the band's two branches lie within 1 meV of each other. Near Γ they have no splitting that is linear in k, or one with a coefficient under 0.05 eV Å.", "Spins at the conduction edge: the band's two branches lie 1.7 meV apart. Near Γ they part by 2αk, with a linear coefficient α of 0.72 eV Å across [0 0 1] and next to nothing along it. The spins circle round the point at right angles to k, in Rashba's pattern. Their component along any one axis makes up at most 50% of their squared length, with each direction of k weighted by its splitting squared.", "The remaining notes are on the crystal's structure and ground state.", "In r²SCAN+rVV10, a gap as narrow as this crystal's is often half the real one, or less."]}, "run_times": {"this_property": ["r²SCAN single point, 2 runs (10 atoms): 16 s (49 k-points) and 31 s (169 k-points) on 4 vCPUs (Intel Xeon).", "r²SCAN single point with band energies, 3 runs (10 atoms, 100 k-points): from 15 s (bands at 8 k-points) to 66 s (bands at 55 k-points) on 4 vCPUs, summing to 1.8 min.", "r²SCAN+SOC single point with band energies (10 atoms, 64 k-points, with a search for the band edges): 2.1 min on 16 vCPUs (AMD EPYC).", "Together these used 45 vCPU-minutes."]}}